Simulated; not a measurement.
{"formula": "NdPtSn", "space_group": "P-62m", "property": "surface energy and work function", "of": {"face": "(1 0 -1 0)", "termination": "Nd, with Pt at 0.50 Å beneath it as cut"}, "method": {"name": "r²SCAN on a slab", "program": "our DFT code", "known_error": "In our r²SCAN tests, work functions were 0.2 eV too low on average and up to 0.7 (37 faces of 16 crystals), and five elements' mean surface energies within 21% of measurement; compounds' are untested."}, "notes": ["The surface stress is rough: in our test on one face of a metal, it went from 0.8 to 1.9 N/m with the mesh and the thickness.", "The cut breaks 12.7 Nd–Pt (3.09 Å), 12.7 Nd–Sn (3.29 Å) and 6.4 Pt–Sn (2.89 Å) bonds per nm², for the two new faces together.", "The slab is bare and stoichiometric. A learned potential (PET-OMat) chose its cut and starting positions, from which r²SCAN relaxed it. A reconstruction may have been missed, and no other thickness was tried.", "The values leave out spin–orbit coupling.", "The remaining notes are on the crystal's structure and ground state.", "Nd is calculated as trivalent, with its 4f electrons held in the core, so their moment and levels are left out. Its PAW file is pslibrary's, regenerated with an added f projector that was set by agreement with VASP.", "The ground state's values with spin–orbit coupling are our DFT code's without it, plus the changes that VASP finds in r²SCAN, since our DFT code can't add it with our PAW files that hold 4f electrons in the core."], "structure": {"cell": {"a": 7.605, "c": 4.13}, "sites": [["Nd", "3f", 0.4098, 0, 0], ["Pt", "1a", 0, 0, 0], ["Pt", "2d", "1/3", "2/3", 0.5], ["Sn", "3g", 0.7472, 0, 0.5]], "relaxed_in": "r²SCAN", "starting_structure": "a calculated one from the Materials Project", "slab": {"atoms": 18, "thickness_A": 13.2, "surface_cell": {"a": 4.13, "b": 7.61, "gamma": 90.0}}}, "values": {"surface_energy_J_per_m2": 1.22, "work_function_eV": 3.0, "tensile_surface_stress_averaged_over_directions_N_per_m": 1.3, "outer_atoms_move_out_from_slab_middle_A": {"Nd": -0.17}}, "ground_state": {"method": "r²SCAN", "program": "our DFT code", "energy_above_hull_meV_per_atom": 0, "magnetic_order_without_4f_moments": "none"}, "run_times": {"this_property": ["The learned potential PET-OMat, first guess at the structure, which DFT may not use (9 atoms): 8 s on 4 vCPUs (AMD EPYC).", "The learned potential PET-OMat, screening and relaxations of candidate slabs, 3 runs (at most 112 atoms): from 18 s (1 face) to 4.2 min (10 faces) on 16 vCPUs, summing to 5.2 min.", "Our DFT code, r²SCAN relaxation in a fixed cell, 3 runs (cell with vacuum): from 28 s (18 atoms, 45 k-points, 5 steps) to 71 s (36 atoms, 25 k-points, 5 steps) on 16 vCPUs (AMD EPYC), summing to 2.1 min.", "Our DFT code, r²SCAN single point, 3 runs (cell with vacuum): from 38 s (18 atoms, 112 k-points) to 75 s (36 atoms, 49 k-points) on 16 vCPUs (AMD EPYC), summing to 2.5 min.", "Our DFT code, r²SCAN single point, 3 runs (9 atoms): from 30 s (1,024 k-points) to 2.5 min (1,176 k-points) on 4 vCPUs (AMD EPYC), summing to 5.4 min.", "Together these used 3.0 vCPU-hours.", "These runs were for 3 cuts of its faces together."]}}